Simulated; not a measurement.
{"material": "amorphous Si₁₅Se₈₅", "nominal_atomic_percent": {"Se": 85.0, "Si": 15.0}, "how_its_cells_were_made": "A learned potential (a NEP) cooled 6 melts of about 100 atoms (starting temperature 1200 K) at 0.7 K/ps, under 0.3 GPa, and another, PET-MAD, annealed them. VASP, in r²SCAN+rVV10 without spin, then relaxed each glass's atoms and volume at 0 K. The melts were cooled under a load, which was chosen to bring six trial glasses near their measured densities. So fast a quench leaves more disorder than a real glass has, and the composition may really crystallise or unmix.", "cells": 6, "density": {"method": "The volume that VASP's r²SCAN+rVV10 gave after the learned potential's quench.", "known_error": "It was about 4% under the measured density in 32 chalcogenide glasses and films.", "g_per_cm3": 3.79}, "thermal_conductivity": {"method": "Calculated by the harmonic theory of Allen and Feldman, in r²SCAN+rVV10 without spin, by our plane-wave PAW DFT code. That relaxed each cell's atoms again at its volume, to 0.003 eV/Å, and found its force constants by perturbation theory, at 300 eV and Γ. They were interpolated to 4×4×4 wavevectors, with the long-ranged forces of the Born charges. A mode's diffusivity sums its couplings to the others by the heat flux, and we gave that sum's delta function a Gaussian's standard deviation of 0.39 to 0.4 meV, which is four spacings of the lower half of the modes. The modes have Bose–Einstein statistics, and the structure is frozen at every temperature. Anharmonicity, the long free paths of sound waves, any electrons' heat and a film's interfaces are left out.", "known_error": "It usually reads low, and it failed its check on changes. For about 35 chalcogenide glasses and films at room temperature, it gave a median of about 0.75 of the measured value, and 0.6 to 1.15 for eight in ten. Most bulk selenides read about 0.7, as did Ge₂Sb₂Te₅, the best-measured film, while one laboratory's films and two Te-rich glasses mostly read high. It followed the changes among bulk Ge–Ga–Se glasses, but among like tellurides it did worse than assuming none. Other temperatures are unchecked, and many such glasses soften or crystallise below 600 K.", "numerical_tests": "In tests on about ten chalcogenide cells, another k-point moved the value at 300 K by up to 4%, and the recommended 500 eV by about 1% at most. Leaving out the Born charges' forces lowered it by 2 to 6%. VASP's force constants, with our own sum, gave 7% more in one cell. Twice the atoms moved GeSe₂'s by −1 ± 3%.", "at_300_k_w_per_m_k": 0.125, "its_standard_error_over_the_cells": 0.003, "by_cell_at_300_k_w_per_m_k": {"1": 0.134, "2": 0.126, "3": 0.13, "4": 0.114, "5": 0.131, "6": 0.116}, "thermal_diffusivity_at_300_k_mm2_per_s": 0.102, "by_temperature_w_per_m_k": {"100 K": 0.113, "150 K": 0.119, "200 K": 0.122, "250 K": 0.124, "300 K": 0.125, "400 K": 0.126, "500 K": 0.127, "600 K": 0.127}}, "minimum_thermal_conductivity": {"method": "Cahill and Pohl's formula, for comparison, with the speeds of sound from Voigt's averages of VASP's r²SCAN+rVV10 elastic constants. For those a learned potential proposed how the ions follow a strain.", "known_error": "It reads high. For about 35 chalcogenides, the value at 300 K was a median 1.3 times the measured one, and 1.1 to 2.1 for eight in ten. Such cells' Young's moduli average about 14% under the measured ones, so the speeds are probably a little low.", "longitudinal_and_transverse_speeds_km_per_s": [2.01, 1.07], "at_300_k_w_per_m_k": 0.23, "at_high_temperature_w_per_m_k": 0.23}, "thermodynamics": {"method": "Our harmonic sums over the same r²SCAN+rVV10 modes of our DFT code, at constant volume.", "known_error": "They weren't checked against measurements. They leave out anharmonicity, expansion, the glass transition and the configurational entropy.", "heat_capacity_j_per_g_k": {"100 K": 0.228, "150 K": 0.272, "200 K": 0.298, "250 K": 0.313, "300 K": 0.323, "400 K": 0.334, "500 K": 0.339, "600 K": 0.342}, "vibrational_entropy_at_300_k_j_per_k_and_mole_of_atoms": 40.4, "zero_point_energy_mev_per_atom": 31.3}, "vibrations": {"method": "Our sums over the same harmonic r²SCAN+rVV10 modes and Allen–Feldman diffusivities of our DFT code, with the cells pooled. A participation ratio is 1 where all atoms share a mode's energy equally.", "known_error": "They weren't checked against measurements. In four cells of various glasses, VASP's wavenumbers agreed within about 5 cm⁻¹ (root mean square). So small a cell describes the lowest band poorly, and overstates a localised mode's participation ratio.", "columns": ["per cent of the modes", "their mean diffusivity in mm²/s", "per cent of the conductivity at 300 K", "their mean participation ratio at Γ", "per cent of the infrared intensity at Γ, by the Born charges of every cell"], "by_wavenumber_per_cm": {"0 to 50": [19.1, 0.259, 52.2, 0.44, 0.5], "50 to 100": [22.6, 0.132, 31.2, 0.39, 1.8], "100 to 150": [17.8, 0.057, 10.5, 0.27, 2.1], "150 to 200": [2.6, 0.009, 0.2, 0.1, 0.9], "200 to 250": [12.7, 0.012, 1.5, 0.09, 5.1], "250 to 300": [10.2, 0.008, 0.7, 0.06, 3.4], "300 to 350": [1.2, 0.004, 0.0, 0.04, 0.8], "350 to 400": [3.7, 0.034, 1.0, 0.06, 41.0], "400 to 450": [5.6, 0.042, 1.8, 0.06, 33.1], "450 to 500": [4.4, 0.022, 0.7, 0.06, 11.2], "500 to 550": [0.2, 0.012, 0.0, 0.05, 0.1]}}, "dielectric_response": {"method": "Perturbation theory in r²SCAN+rVV10 by our DFT code, on one shifted k-point, with the ions' part from the harmonic modes at Γ. One soft mode can dominate that part in a cell, so these are medians over every cell.", "known_error": "These weren't checked against measurements, and defect levels in a quenched cell's gap can inflate them. In 99 chalcogenide cells the electronic constant was a median 6% above that of a method in VASP, and the static one 9%.", "electronic_dielectric_constant": 5.86, "static_dielectric_constant": 7.1, "mean_born_charges_e": {"Se": -0.4, "Si": 2.28}}, "run_times": ["r²SCAN+rVV10 relaxation, perturbation theory with a field and Allen–Feldman sums in our DFT code, 6 runs (100 atoms): 937 to 1,480 s each on 16 vCPUs (AMD EPYC)."]}